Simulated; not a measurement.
{"property": "adsorption energy beyond DFT", "adsorbate": "Cl", "adsorbate_name": "chlorine atom", "adsorbate_formula": "Cl", "surface": "bare Pd(111)", "series": ["Adsorption of single atoms on bare Pd(111), changing the element", "Adsorption of Cl on the close-packed faces of bare metals, changing the metal"], "definition": "The energy of the slab with one adsorbate, less those of the relaxed clean slab and the free adsorbate, so that a negative one means binding. It has no zero-point, thermal or spin–orbit term.", "slab": "The slab was cut from the bulk crystal, with 4 atomic layers. The lowest 2 are held at the bulk's places. Its cell has 64 Pd, and one adsorbate on one side, which is 0.95 per nm².", "structures": "A value beyond DFT is from single points on r²SCAN+rVV10's lattice and structures, and not at its own minimum. The structure with the adsorbate is the lowest found in which it stays whole, from poses that learned potentials proposed. It is bonded to 3 Pd of the surface, in a hollow with no atom of the next layer beneath it.", "methods": {"RPA": "Exact exchange and the RPA's correlation on PBEsol's orbitals, with PAW, cutoffs of 570 eV for the orbitals and 200 eV for the response, and the DFT code's own corrections for that cutoff and for the mesh. It takes the whole slab, without spin, in a cell 22 Å high, with a shifted 2×2 mesh, and the free adsorbate in a box, spin-polarised, with 1 unpaired electron. The slab has Fermi–Dirac smearing of 0.1 eV.", "the functionals": "Plane-wave PAW DFT, with a dipole correction and Gaussian smearing of 0.2 eV, extrapolated to none. r²SCAN+rVV10 relaxed the slabs at a cutoff of 570 eV with a shifted 2×2 mesh, and their energies are single points with a shifted 3×3 mesh. rev-vdW-DF2, vdW-DF2 and RPBE each relaxed the lowest structure and its references again, with no search of its own (so a looser form may be lower in it) and with the slab scaled to its own lattice, at 510 eV (570 for vdW-DF2). The free adsorbate is in a box, at Γ with 0.01 eV of smearing. The DFT code's cutoffs are the middle of a smooth edge, and its single points have its search for lower electronic states. The slab's runs have no spin, though r²SCAN+rVV10 would lower the clean one's free energy at this smearing by 0.43 eV by making it magnetic, which is probably an artefact."}, "known_errors": {"beyond DFT": "This sort of face and adsorbate is unchecked against measurements. Against 14 measured energies of H, O, I, CH₃, CO and NO on late transition metals, RPA erred by 0.12 eV (6%) on average, which met our marks; r²SCAN+rVV10 erred by 0.54 eV (27%) in the same cases. In tests of convergence alone, a finer mesh or a higher response cutoff moved the RPA by 0.01 eV (1%) on average.", "the functionals": "Against 21 measured energies of atoms, CH₃, CO and NO on late transition metals, most at a higher coverage than ours, r²SCAN+rVV10 failed our check. It missed them by 0.55 eV on average (23% of their mean), always binding too strongly, and changes between like cases by 0.14 eV (38%). The other methods' errors in the energies were 20% in rev-vdW-DF2, 8% in vdW-DF2 and 8% in RPBE. For CO and NO alone r²SCAN+rVV10's error was 51%, and it put CO on another site on 4 of 5 metals where it is measured on top. None of those adsorbates had Cl. Against the RPA on its own structures, on Cu, Ru, Mo and TiN, r²SCAN+rVV10 bound molecules more strongly by 0.42 eV on average (44%, in 38 cases), and atoms and radicals by 0.45 eV (12%, in 17). rev-vdW-DF2 did so by 21% and 13%. In 70 random cases, two searches that were at least as thorough as this one differed by over 0.05 eV in five (by up to 1.2 eV, or about 50%), and in a sixth only one of them found a minimum with the molecule whole. So a lower structure is missed in a few per cent or more. In 25 cases, 1.3 to 2 times the area moved the energy by 0.02 eV on average (1%), and 0.19 at most. On ten metallic faces two more held layers moved CO's and O's energies by 0.06 eV on average (2%), and by 0.13 at most."}, "adsorption_energy_eV": {"RPA": -2.83, "r²SCAN+rVV10": -3.45, "rev-vdW-DF2": -3.26, "vdW-DF2": -2.74, "RPBE": -2.71}, "agreement": "All the methods agree on the sign.", "structure": {"about": "In Å, from the slab's nearest atom, with z along the outward normal.", "cell_ang": [[11.004, 0.0, 0.0], [-5.502, 9.529, 0.0], [0.0, 0.0, 24.0]], "adsorbate": ["Cl 1.44 -0.82 1.77"], "nearest_atoms_of_the_slab": ["Pd 0.00 0.00 0.00", "Pd 2.89 0.00 0.00", "Pd 1.45 -2.50 0.00", "Pd 1.45 2.37 -0.02", "Pd -1.33 -2.44 -0.02", "Pd 4.22 -2.44 -0.02", "Pd 1.44 0.76 -2.26", "Pd 0.07 -1.63 -2.26", "Pd 2.82 -1.63 -2.26", "Pd -1.32 2.37 -0.01"]}, "run_times": ["the RPA on PBEsol's orbitals, in the DFT code, 2 runs (64 to 65 atoms): 183 to 184 s each on one H100.", "the RPA on PBEsol's orbitals, for the free adsorbate, in the DFT code (1 atoms): 16 s on one H200."]}